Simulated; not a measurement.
{"material": "amorphous SiO₂/largely crystalline HfO₂ with an oxide layer of 75% Mo and 25% Ge", "family": "dipole layers between amorphous silica and largely crystalline hafnia", "design": {"dopant": "Ge", "codopant": "Mo", "share": 75}, "added_cations_1e14_per_cm2": {"Ge": 1.81, "Mo": 5.44}, "method": "Learned potentials made this structure. NEP89 quenched the two films, and PET-MAD relaxed them, and then, with every mass set to 25 u, melted the middle of the stack at 5000 K, held it at 3200 K for 4.5 ps, cooled it to 1400 K in 9 ps and then to 100 K, and relaxed it. r²SCAN at 500 eV (PAW, Γ point, dipole correction) then relaxed it for up to 12 steps, towards 0.12 eV/Å. Atoms tagged 0 stayed where the potentials put them, and those tagged 2 moved as one body. The undoped stacks' and crystalline oxides' values were calculated beforehand in the DFT code, with the same PAW files. A threshold shift is the vacuum step of a blank, which is the same stack with a layer of HfO₂, less this stack's.", "check_against_measurements": "This method missed its check: for six elements, differences between mean shifts were 0.32 V off, where 0.25 was allowed and predicting no change gives 0.44. That supports a large change's direction, and not its size. The other quantities are unchecked. No measured shift was compared for Ge. No measured shift was compared for Mo.", "limits": "There is no silicon channel, gate metal or fixed charge, and the layer was put at the interface by hand. The potentials have no explicit long-range electrostatics. PET-MAD's energies favour large dipoles more than r²SCAN's do, so it probably exaggerates differences between layers. The slab's free faces can set its gap. The melt's height is fixed by an assumed volume for each oxide, which the added thickness mostly repeats.", "note": "This is one small glass. Its step scatters from glass to glass by 0.6 to 1.2 V, depending on the layer, so only the mean of many is a prediction. A state's shares are as the DFT code divides it among the atoms, and another division would give other shares.", "zero_of_the_shifts": "The blank only adds HfO₂ to HfO₂, which should shift nothing, yet its vacuum step lies 0.26 ± 0.05 V from that of the stack with no layer, for an unknown cause. So the zero of these shifts is unsure by about that much, and those from the blank were mostly more negative than the measured ones. This layer's mean shift is negative from the blank and positive from the stack with no layer, so the calculation doesn't show which way it moves a threshold.", "threshold_shift_of_all_cells_V": {"mean": -0.179, "standard_error": 0.084, "cells": 123, "mean_from_the_stack_with_no_layer": 0.086}, "r2SCAN": {"vacuum_step_hafnia_less_silica_eV": -1.475, "slab_gap_eV": 2.15, "highest_filled_state_shares": {"O": 0.93, "Si": 0.0, "Hf": 0.06, "Mo": 0.0, "Ge": 0.0}, "lowest_empty_state_shares": {"O": 0.38, "Si": 0.0, "Hf": 0.04, "Mo": 0.57, "Ge": 0.01}, "threshold_shift_V": -0.2, "largest_force_left_eV_per_angstrom": 0.119, "dopants": {"Ge": {"effective_coordination_number": 3.95, "oxygen_bond_angstrom": 1.755, "share_of_its_oxygens_on_Si": 0.25, "share_of_its_oxygens_on_Hf": 0.5}, "Mo": {"effective_coordination_number": 4.32, "oxygen_bond_angstrom": 1.812, "share_of_its_oxygens_on_Si": 0.22, "share_of_its_oxygens_on_Hf": 0.44}}, "Si_O_Si_bridges": 44, "oxygens_on_one_Si": 8, "O_O_bonds": 0}, "structure_from_the_learned_potentials": {"cell_angstrom": [10.5, 10.5, 31.0], "elements": "O O O Si O O O Si Si Si O O O O Si O O O O O O O O O O Si Si O O O Si Si O Si O O Si O O O Si Si Si O Si O O Si O O O O O O O O Si O Si O O Si Si O Si O Si Si O Si O O O Hf O O Hf O O Hf O O O Hf O O Hf Hf Hf O O Hf Hf O O O Hf Hf O O O O O O O Hf O Hf Hf Hf O O O O O O O Hf O O Hf O O Hf O Hf O O O Hf Hf O Hf O O O O O O O O Hf Hf O O Mo Ge Mo Ge O O O O Mo O O O O O O Mo O O O O O Mo O O Mo O O O O", "tags": "100111011010110110000010100110101110001000001010011100100010110000110111221221111112122221112211212222122111121212221111221121111111212112222121111111111111111111111111111111", "positions_angstrom": [[8.329, 1.246, 13.562], [8.244, 7.063, 5.48], [1.873, 1.411, 7.299], [2.709, 4.988, 11.62], [3.011, 6.082, 12.804], [2.204, 6.036, 10.45], [1.326, 9.439, 7.568], [7.052, 6.5, 11.092], [0.159, 3.077, 9.661], [7.905, 9.722, 8.775], [9.214, 2.306, 15.854], [9.821, 8.393, 6.758], [8.446, 7.363, 11.302], [1.813, 3.78, 12.246], [4.308, 3.884, 6.688], [2.204, 0.981, 12.064], [6.315, 5.172, 14.811], [9.495, 9.501, 9.104], [7.973, 9.884, 5.564], [5.726, 4.216, 5.964], [7.394, 2.097, 5.832], [3.8, 10.243, 7.793], [0.19, 2.248, 13.612], [7.485, 3.846, 7.881], [7.297, 5.781, 9.659], [7.238, 3.66, 6.268], [0.405, 1.994, 7.048], [0.094, 2.247, 11.039], [6.851, 5.383, 12.24], [1.698, 5.361, 8.035], [6.002, 9.327, 11.298], [2.68, 9.256, 8.416], [1.783, 3.405, 9.472], [2.888, 10.067, 11.486], [8.432, 3.855, 13.836], [7.784, 0.582, 7.894], [1.443, 4.853, 6.504], [3.001, 4.612, 5.994], [3.906, 4.16, 10.85], [8.394, 4.509, 5.49], [8.338, 4.94, 8.739], [3.43, 1.327, 7.688], [1.965, 6.646, 8.974], [0.536, 7.417, 9.031], [7.736, 10.285, 13.853], [4.382, 4.26, 8.292], [9.545, 4.284, 9.674], [0.031, 8.687, 8.16], [7.431, 8.528, 7.736], [2.38, 9.71, 9.972], [4.534, 10.035, 11.381], [6.784, 9.758, 12.656], [0.649, 3.451, 6.411], [0.347, 5.81, 5.701], [6.918, 9.824, 10.044], [4.195, 2.248, 6.601], [9.213, 5.822, 6.016], [9.158, 5.789, 7.643], [7.555, 5.241, 13.731], [9.852, 1.128, 6.168], [0.548, 7.012, 12.758], [1.141, 2.269, 12.286], [8.248, 0.815, 6.34], [3.086, 7.684, 8.355], [8.273, 8.459, 6.321], [10.147, 2.132, 8.443], [2.108, 7.405, 13.158], [3.46, 3.47, 9.445], [3.798, 1.894, 9.16], [9.187, 2.47, 14.213], [2.526, 8.805, 12.476], [5.911, 7.681, 11.151], [9.401, 1.046, 23.245], [5.478, 9.883, 23.946], [3.53, 5.95, 16.099], [4.204, 2.74, 25.143], [5.677, 6.203, 23.633], [9.73, 7.928, 22.815], [2.075, 6.725, 21.773], [4.282, 4.44, 21.028], [9.88, 1.904, 18.634], [7.975, 5.369, 20.484], [5.788, 4.125, 19.494], [3.097, 7.766, 24.889], [3.231, 5.492, 19.643], [1.309, 4.416, 23.45], [5.571, 2.67, 23.603], [8.031, 1.003, 24.781], [0.64, 6.412, 23.433], [8.798, 9.908, 18.76], [7.974, 2.664, 20.513], [9.086, 0.712, 20.433], [2.857, 4.419, 24.752], [3.658, 9.721, 25.338], [9.233, 3.844, 22.973], [7.451, 6.888, 22.621], [0.239, 2.614, 23.71], [8.693, 7.254, 21.068], [6.276, 8.152, 24.434], [7.126, 5.991, 25.13], [4.063, 4.323, 23.107], [6.592, 4.389, 23.226], [8.858, 9.112, 14.066], [8.991, 9.524, 24.743], [1.403, 8.361, 23.98], [1.247, 6.268, 19.953], [7.597, 7.463, 19.099], [2.086, 9.715, 18.123], [9.421, 4.03, 20.994], [8.252, 7.625, 24.304], [2.806, 2.814, 20.889], [9.4, 2.673, 25.262], [4.756, 1.29, 19.29], [1.726, 2.749, 25.315], [1.828, 6.174, 25.194], [1.381, 0.757, 23.774], [10.408, 10.047, 21.238], [6.429, 9.131, 19.786], [0.463, 4.389, 19.617], [2.366, 8.061, 19.46], [10.488, 9.853, 23.181], [4.131, 7.793, 23.231], [0.036, 2.261, 21.163], [3.758, 6.911, 18.052], [6.415, 0.06, 25.52], [3.652, 7.977, 21.221], [5.124, 9.68, 21.324], [5.321, 2.535, 21.419], [3.61, 8.805, 17.263], [3.637, 0.767, 21.131], [7.15, 5.497, 18.679], [1.761, 6.298, 17.798], [8.163, 4.317, 24.628], [2.663, 9.687, 21.683], [6.694, 0.942, 23.216], [2.166, 0.729, 16.797], [10.084, 9.282, 11.854], [6.925, 2.756, 25.111], [9.556, 6.049, 24.64], [4.081, 0.944, 23.267], [4.282, 6.031, 25.152], [1.386, 2.572, 19.488], [2.956, 1.139, 24.914], [6.99, 0.61, 20.128], [6.085, 9.668, 17.834], [5.474, 9.792, 16.157], [8.778, 2.696, 17.482], [6.244, 2.225, 19.622], [5.024, 5.043, 15.972], [0.367, 9.172, 17.304], [10.152, 6.817, 16.487], [8.51, 4.417, 17.744], [2.366, 3.111, 17.764], [3.165, 2.215, 16.365], [7.103, 2.2, 17.96], [4.457, 0.746, 15.889], [5.173, 8.418, 15.217], [5.015, 6.183, 21.602], [4.925, 7.766, 19.541], [2.179, 0.649, 19.538], [9.468, 7.958, 12.71], [6.96, 10.449, 15.27], [10.082, 7.356, 19.353], [10.26, 5.878, 21.531], [1.908, 7.557, 14.767], [5.599, 5.95, 17.444], [9.304, 8.424, 17.873], [4.762, 3.359, 16.377], [8.144, 8.28, 16.659], [1.238, 6.283, 16.004], [8.53, 6.512, 13.823], [2.525, 2.714, 14.909], [0.932, 4.784, 15.316], [7.966, 9.133, 21.099]]}, "structure_after_r2SCAN": {"cell_angstrom": [10.5, 10.5, 31.0], "elements": "O O O Si O O O Si Si Si O O O O Si O O O O O O O O O O Si Si O O O Si Si O Si O O Si O O O Si Si Si O Si O O Si O O O O O O O O Si O Si O O Si Si O Si O Si Si O Si O O O Hf O O Hf O O Hf O O O Hf O O Hf Hf Hf O O Hf Hf O O O Hf Hf O O O O O O O Hf O Hf Hf Hf O O O O O O O Hf O O Hf O O Hf O Hf O O O Hf Hf O Hf O O O O O O O O Hf Hf O O Mo Ge Mo Ge O O O O Mo O O O O O O Mo O O O O O Mo O O Mo O O O O", "tags": "100111011010110110000010100110101110001000001010011100100010110000110111221221111112122221112211212222122111121212221111221121111111212112222121111111111111111111111111111111", "positions_angstrom": [[8.599, 1.314, 13.435], [8.244, 7.063, 5.48], [1.873, 1.411, 7.299], [2.833, 5.006, 11.582], [3.28, 6.09, 12.718], [2.244, 6.037, 10.442], [1.326, 9.439, 7.568], [7.267, 6.522, 11.11], [0.178, 3.081, 9.659], [7.905, 9.722, 8.775], [9.636, 2.216, 15.758], [9.821, 8.393, 6.758], [8.671, 7.38, 11.228], [1.944, 3.802, 12.219], [4.308, 3.884, 6.688], [2.409, 0.998, 11.967], [6.829, 5.046, 14.762], [9.495, 9.501, 9.104], [7.973, 9.884, 5.564], [5.726, 4.216, 5.964], [7.394, 2.097, 5.832], [3.8, 10.243, 7.793], [0.544, 2.124, 13.598], [7.485, 3.846, 7.881], [7.337, 5.83, 9.647], [7.238, 3.66, 6.268], [0.405, 1.994, 7.048], [0.203, 2.259, 11.047], [7.208, 5.338, 12.204], [1.698, 5.361, 8.035], [6.14, 9.326, 11.358], [2.68, 9.256, 8.416], [1.803, 3.42, 9.456], [3.035, 10.051, 11.464], [8.945, 3.878, 13.74], [7.784, 0.582, 7.894], [1.443, 4.853, 6.504], [3.001, 4.612, 5.994], [3.99, 4.155, 10.804], [8.394, 4.509, 5.49], [8.338, 4.94, 8.739], [3.43, 1.327, 7.688], [1.965, 6.646, 8.974], [0.536, 7.417, 9.031], [8.035, 10.348, 13.748], [4.382, 4.26, 8.292], [9.547, 4.275, 9.675], [0.031, 8.687, 8.16], [7.431, 8.528, 7.736], [2.466, 9.682, 9.985], [4.671, 10.004, 11.381], [6.942, 9.852, 12.668], [0.649, 3.451, 6.411], [0.347, 5.81, 5.701], [6.972, 9.822, 10.062], [4.195, 2.248, 6.601], [9.213, 5.822, 6.016], [9.158, 5.789, 7.643], [7.995, 5.204, 13.645], [9.852, 1.128, 6.168], [0.834, 6.958, 12.848], [1.35, 2.262, 12.21], [8.248, 0.815, 6.34], [3.086, 7.684, 8.355], [8.273, 8.459, 6.321], [10.147, 2.132, 8.443], [2.388, 7.388, 13.162], [3.473, 3.466, 9.43], [3.798, 1.894, 9.16], [9.552, 2.435, 14.14], [2.718, 8.819, 12.508], [6.115, 7.676, 11.29], [10.212, 0.934, 23.155], [6.289, 9.771, 23.856], [4.143, 5.855, 16.048], [5.015, 2.628, 25.054], [6.488, 6.091, 23.543], [10.533, 7.826, 22.718], [2.876, 6.585, 21.699], [5.043, 4.343, 20.934], [10.578, 1.805, 18.544], [8.761, 5.28, 20.369], [6.539, 4.018, 19.438], [3.908, 7.654, 24.8], [3.984, 5.392, 19.542], [2.12, 4.304, 23.36], [6.382, 2.558, 23.513], [8.842, 0.891, 24.691], [1.451, 6.3, 23.343], [9.538, 9.805, 18.697], [8.723, 2.551, 20.457], [9.822, 0.599, 20.372], [3.668, 4.307, 24.663], [4.469, 9.609, 25.248], [10.04, 3.727, 22.888], [8.255, 6.763, 22.54], [1.05, 2.502, 23.62], [9.48, 7.157, 20.984], [7.088, 8.04, 24.345], [7.937, 5.879, 25.041], [4.874, 4.211, 23.018], [7.403, 4.277, 23.136], [9.194, 9.198, 13.823], [9.802, 9.412, 24.654], [2.214, 8.249, 23.89], [1.974, 6.168, 19.897], [8.368, 7.364, 18.951], [2.76, 9.589, 18.09], [10.173, 3.915, 20.908], [9.063, 7.513, 24.215], [3.57, 2.712, 20.792], [10.211, 2.561, 25.173], [5.473, 1.192, 19.233], [2.537, 2.637, 25.225], [2.639, 6.063, 25.104], [2.192, 0.645, 23.685], [11.168, 9.945, 21.149], [7.192, 9.02, 19.665], [1.222, 4.284, 19.54], [3.137, 7.952, 19.406], [11.3, 9.741, 23.092], [4.942, 7.681, 23.142], [0.801, 2.155, 21.07], [4.464, 6.792, 17.983], [7.226, -0.052, 25.431], [4.442, 7.859, 21.131], [5.868, 9.564, 21.182], [6.092, 2.43, 21.357], [4.316, 8.74, 17.209], [4.38, 0.647, 21.064], [7.861, 5.394, 18.606], [2.426, 6.25, 17.762], [8.974, 4.205, 24.538], [3.429, 9.562, 21.624], [7.505, 0.83, 23.127], [2.726, 0.591, 16.756], [10.551, 9.119, 11.639], [7.736, 2.644, 25.021], [10.367, 5.937, 24.551], [4.892, 0.832, 23.177], [5.093, 5.919, 25.062], [2.137, 2.464, 19.413], [3.768, 1.028, 24.824], [7.731, 0.492, 20.059], [6.782, 9.597, 17.752], [6.019, 9.648, 16.13], [9.439, 2.588, 17.425], [6.971, 2.099, 19.583], [5.586, 4.882, 15.934], [1.091, 8.974, 17.212], [10.686, 6.597, 16.55], [9.204, 4.31, 17.693], [3.005, 2.991, 17.642], [3.724, 2.048, 16.229], [7.784, 2.099, 17.914], [4.948, 0.56, 15.749], [5.892, 8.248, 15.19], [5.807, 6.071, 21.492], [5.702, 7.637, 19.418], [2.901, 0.529, 19.482], [9.784, 7.947, 12.59], [7.446, 10.447, 15.245], [10.847, 7.3, 19.321], [11.029, 5.757, 21.468], [2.375, 7.476, 14.79], [6.248, 5.754, 17.386], [9.994, 8.318, 17.777], [5.319, 3.188, 16.243], [8.868, 8.301, 16.526], [1.795, 6.163, 16.019], [8.876, 6.537, 13.735], [3.023, 2.528, 14.794], [1.557, 4.646, 15.355], [8.711, 9.017, 21.018]]}, "run_times": ["melt and quench of 2 cells with the learned potential PET-MAD, 64 runs (174 atoms): 3,781 to 7,024 s each on 4 vCPUs (AMD EPYC, Intel Xeon).", "r²SCAN relaxation, 128 runs (174 atoms): 132 to 1,080 s each on 16 vCPUs (AMD EPYC, Intel Xeon).", "HSE06 single point, 3 runs (174 atoms): 662 to 1,084 s each on 16 vCPUs (AMD EPYC, Intel Xeon)."]}